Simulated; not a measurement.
{"formula": "FeNi", "space_group": "Pmma", "property": "plasma frequency and Fermi velocity", "method": {"name": "r²SCAN", "program": "The DFT code and BoltzTraP2 26.3.1", "known_error": "In our tests on 28 metals, its plasma frequencies missed the measured ones by 13% in the median and were mostly too high, most of all in the magnets Fe and FeSn, at 1.7 and 2.6 times the measured."}, "notes": ["BoltzTraP2 interpolated the bands from 684 irreducible k-points. The sums over the Fermi surface are at 300 K, without spin–orbit coupling. The plasma frequency is Drude's, unscreened. All electrons are taken to have one mean free path λ, which isn't calculated. Correlations that make electrons heavier are left out.", "These are the figures of the magnetic order that is given, and can change much with that order.", "The remaining notes are on the crystal's structure and ground state.", "r²SCAN puts the magnetic metals Cr, Fe and Co too low in energy beside many of their compounds, so one that has been made can seem unstable, most of all where that element is among its competing phases.", "r²SCAN can give a metal moments that are too large, or that the real one lacks, and can choose the wrong order."], "caution": "The crystal's structure or ground state is in some doubt; see the notes after the results.", "values": {"plasma_frequency_eV": 6.81, "rms_fermi_velocity_1e5_m_per_s": 6.27, "resistivity_times_mean_free_path_1e-16_ohm_m2": 8.04, "lowest_plasma_frequency_eV": 6.32, "highest_plasma_frequency_eV": 7.59, "resistivity_times_mean_free_path_along_best_axis_1e-16_ohm_m2": 5.58, "resistivity_times_mean_free_path_along_worst_axis_1e-16_ohm_m2": 11.2, "spin_polarisation_of_current_percent": 61}, "structure": {"cell": {"a": 4.162, "b": 2.497, "c": 4.333}, "sites": [["Fe", "2e", 0.25, 0, 0.1881], ["Ni", "2f", 0.25, 0.5, 0.6799]], "relaxed_in": "r²SCAN", "starting_structure": "a calculated one from the Alexandria database"}, "ground_state": {"method": "r²SCAN", "program": "dft", "energy_above_hull_meV_per_atom": 40, "magnetic_order": "ferromagnetic"}, "notes_on_the_results": {"notes": ["The plasma frequency is 7.59 eV along b, 6.44 along c and 6.32 along a, with a root mean square of 6.81.", "The resistivity times λ is 5.58 × 10⁻¹⁶ Ω m² along b, 9.60 along c and 11.2 along a, with a harmonic mean of 8.04.", "The mean plasma frequency is 6.10 eV for the majority spin and 3.02 eV for the minority spin, which add in squares. In these sums the two spins have 0.13 and 0.37 states per eV and atom, with root-mean-square velocities of 10.9 and 3.24 × 10⁵ m/s. With one relaxation time, the current's spin polarisation is 61%, in favour of the majority spin.", "The remaining notes are on the crystal's structure and ground state.", "The crystal lies 40 meV per atom above another structure of this formula, a measured one (COD 9010017) in space group P4/mmm."]}, "run_times": {"this_property": ["r²SCAN single point with band energies, 3 runs (4 atoms, 4,598 k-points, spin-polarised): from 17 s (bands at 272 k-points) to 22 s (bands at 684 k-points) on 16 vCPUs (AMD EPYC), summing to 58 s.", "BoltzTraP2, band interpolation and Boltzmann transport, 2 runs (4 atoms, 12 bands): 21 s (272 irreducible k-points) and 23 s (684 irreducible k-points) on 4 vCPUs (AMD EPYC).", "Together these used 18 vCPU-minutes."]}}